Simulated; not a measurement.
{"formula": "Cu2NiSbS4", "space_group": "I-42m", "property": "altermagnetism and spin splitting", "method": {"name": "r²SCAN", "program": "dft", "known_error": "Its classing of a given order agreed with a second analysis for all 137 antiferromagnets in our tests, so it is as sure as the calculated order and structure."}, "notes": ["The values leave out spin–orbit coupling.", "The remaining notes are on the crystal's structure and ground state.", "Without a U, r²SCAN can turn an insulating sulfide or selenide with moments into a metal, as r²SCAN did GaV₄S₈ in our tests, though most such metals had no gap in HSE06 either.", "r²SCAN can give a metal moments that are too large, or that the real one lacks, and can choose the wrong order."], "structure": {"cell": {"a": 5.461, "c": 10.321}, "sites": [["Cu", "4d", 0, 0.5, 0.25], ["Ni", "2a", 0, 0, 0], ["Sb", "2b", 0, 0, 0.5], ["S", "8i", 0.2289, 0.2289, 0.1302]], "relaxed_in": "r²SCAN", "starting_structure": "a calculated one from the Alexandria database"}, "values": {"is_altermagnet": false, "largest_spin_moment_within_a_sphere_μB": 0.87}, "ground_state": {"method": "r²SCAN", "program": "dft", "energy_above_hull_meV_per_atom": 95, "magnetic_order": "antiferromagnetic"}, "notes_on_the_results": {"notes": ["In the calculated order, spins are opposed in all of the Ni–Ni pairs at 5.46 Å and in half at 6.45 Å. The real crystal's pattern can be another.", "It isn't an altermagnet, since a translation takes one spin's atoms to the other's, which makes the two spins' bands the same at every k-point. None of the orders that were searched is one."]}}